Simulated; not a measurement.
{"material": "amorphous Ga₇₈Al₁₅In₇ oxide", "family": "amorphous oxide semiconductors", "design": {"base": "Ga", "second": "In", "second_percent": 7, "third": "Al", "third_percent": 15, "fourth": null, "fourth_percent": 0}, "nominal_atomic_percent": {"Al": 6.0, "Ga": 31.2, "In": 2.8, "O": 60.0}, "method": "One cell of this glass, which learned potentials quenched from the melt and DFT then relaxed. One cell's values scatter about the glass's. Springs kept the hot anions from pairing. So fast a quench leaves more disorder than a real glass has, and the composition may really crystallise or unmix. VASP then calculated the cells in r²SCAN+rVV10 at one k-point, without spin. A cell counts as relaxed if no force is over 0.15 eV/Å. A learned potential proposes how the ions follow a strain or a field, and directions in which it slides are pinned. That can leave one cell's modulus a fifth too high. The moduli are Voigt's averages, an upper bound. Neighbours are counted within 1.32 times the cation's usual distance to its three nearest anions, and their means are over the cations. The mean bond length averages each kind of bond's median. The formation energy is from the elements' crystals and molecules, whose runs had their own cutoff and k-meshes, with no correction. The electrons' responses are plain r²SCAN's. The spectrum is of independent electrons on a finer mesh, with the empty bands raised by HSE06's shift. Tauc's line is fitted where α is 30,000 to 200,000 per cm, and no gap is given where it ends well below the cells' lowest transitions. The index is at 633 nm, from ε∞ in a finite field, with that spectrum's dispersion.", "check_against_measurements": {"summary": "Against measurements on dense films and bulk glasses of oxides and oxynitrides, this method's mean error, and its root-mean-square error in a change, were: density 1% low and 5% (45 cases); Young's modulus 18% low and 21% (29 cases); index 1% high and 3% (34 cases); dielectric constant κ 3% low and 37% (76 cases); Tauc gap 13% low and 23% (31 cases, and 1 with no value). Over amorphous materials of all sorts, they were 1% high and 2% for 50 bond lengths, and 1% high and 13% for 53 coordination numbers. No formation energy or thermal conductivity was compared.", "properties": {"density": {"bar": "met", "least_change_taken_as_resolved": "12%"}, "Young's modulus": {"bar": "missed, with an error in a change of 21% (23% among films), against a bar of 11% and 64% for predicting no change", "least_change_taken_as_resolved": "26%"}, "refractive index": {"bar": "missed, with an error in a change of 4.1% among films, against a bar of 3.5% and 19% for predicting no change", "least_change_taken_as_resolved": "7%"}, "dielectric constant κ": {"bar": "missed, with an error in a change of 37% (45% among films), against a bar of 15% and 90% for predicting no change", "least_change_taken_as_resolved": "57%"}, "mean bond length": {"bar": "missed, with an error in a change of 2.7% among films, against a bar of 2% and 22% for predicting no change", "least_change_taken_as_resolved": "4%"}, "mean coordination number": {"bar": "missed, with an error in a change of 13% (15% among films), against a bar of 10% and 69% for predicting no change", "least_change_taken_as_resolved": "17%"}}}, "atoms_in_the_cell": {"Al": 6, "Ga": 32, "In": 2, "O": 60}, "density_g_per_cm3": 4.912, "youngs_modulus_gpa": 109.362, "mean_coordination": 4.5, "mean_bond_length_angstrom": 1.88, "formation_energy_ev_per_atom": -2.163, "static_dielectric_constant": 10.595, "refractive_index": 1.846, "bulk_modulus_gpa": 101.733, "shear_modulus_gpa": 41.399, "electronic_dielectric_constant": 3.316, "hse06_gap_between_levels_at_gamma_ev": 3.591, "failures": [], "structure_from_the_learned_potential": {"cubic_cell_side_angstrom": 10.698, "positions_angstrom": {"Al": [[2.73, 10.438, 6.47], [5.268, 7.064, 8.467], [0.76, 8.176, 4.741], [5.918, 4.083, 9.041], [5.147, 4.922, 3.517], [7.948, 10.041, 6.606]], "Ga": [[6.368, 0.822, 4.651], [6.375, 5.916, 5.972], [0.29, 3.435, 0.759], [3.756, 9.683, 9.687], [5.428, 7.823, 2.526], [1.638, 2.188, 3.916], [10.684, 10.587, 2.84], [6.737, 5.837, 0.928], [3.691, 10.4, 3.596], [0.644, 5.211, 8.256], [9.465, 2.1, 5.333], [9.554, 2.527, 8.133], [10.531, 9.984, 7.171], [10.142, 10.591, 10.21], [9.07, 5.307, 10.202], [2.986, 4.2, 2.044], [2.936, 3.225, 9.684], [1.854, 5.537, 4.632], [8.268, 8.954, 3.907], [3.503, 6.334, 10.388], [7.0, 9.452, 9.416], [5.113, 1.885, 1.76], [4.1, 7.772, 5.275], [1.842, 2.848, 6.641], [7.901, 2.328, 10.597], [0.734, 6.824, 0.057], [8.855, 8.423, 1.176], [2.145, 1.01, 0.878], [9.748, 5.529, 5.22], [2.13, 8.658, 1.711], [6.671, 3.207, 6.319], [8.528, 7.191, 7.783]], "In": [[8.059, 3.363, 2.826], [5.353, 1.109, 8.338]], "O": [[0.115, 2.3, 6.795], [5.15, 6.727, 1.075], [5.713, 1.648, 6.191], [7.217, 8.209, 2.557], [9.282, 0.401, 6.306], [6.829, 2.483, 9.11], [9.178, 1.391, 9.56], [9.069, 9.834, 2.492], [6.718, 4.981, 2.558], [0.31, 0.48, 1.105], [9.723, 8.571, 4.889], [6.445, 4.688, 7.453], [4.548, 3.39, 2.691], [8.312, 6.731, 0.622], [8.187, 6.383, 6.084], [5.241, 0.638, 3.222], [3.331, 5.424, 3.383], [2.373, 7.242, 5.233], [10.039, 4.009, 9.108], [9.397, 3.944, 4.371], [5.127, 7.111, 6.709], [7.266, 4.618, 10.305], [1.258, 9.45, 6.144], [8.404, 2.91, 6.727], [3.883, 8.824, 2.662], [7.802, 1.872, 4.269], [1.957, 3.706, 4.977], [5.345, 6.838, 4.177], [4.93, 5.583, 9.329], [4.009, 7.92, 9.328], [0.516, 10.265, 8.806], [9.74, 6.487, 8.898], [1.41, 3.291, 2.306], [1.421, 2.376, 10.406], [8.988, 8.896, 7.454], [3.521, 10.603, 8.058], [3.9, 9.66, 5.311], [7.077, 9.814, 5.075], [2.595, 9.92, 0.395], [2.499, 1.336, 5.749], [0.398, 5.474, 6.468], [3.135, 4.561, 0.278], [3.82, 1.752, 0.49], [5.978, 4.388, 4.999], [9.208, 3.085, 1.082], [2.348, 6.999, 1.048], [0.293, 6.433, 4.087], [6.919, 7.648, 8.75], [10.616, 5.26, 0.626], [10.676, 1.355, 3.99], [6.799, 10.368, 7.833], [2.493, 0.885, 2.853], [4.466, 2.969, 8.735], [5.478, 10.288, 10.07], [1.237, 9.199, 3.269], [1.729, 6.317, 9.296], [0.026, 8.344, 0.771], [2.066, 3.883, 8.108], [6.875, 2.096, 1.405], [8.493, 9.605, 10.462]]}}, "structure_relaxed_by_dft": {"cubic_cell_side_angstrom": 10.659, "positions_angstrom": {"Al": [[2.723, 10.441, 6.453], [5.225, 7.009, 8.442], [0.781, 8.168, 4.736], [5.921, 4.072, 8.99], [5.112, 4.851, 3.501], [7.891, 9.999, 6.639]], "Ga": [[6.396, 0.82, 4.64], [6.331, 5.907, 5.899], [0.291, 3.451, 0.649], [3.683, 9.664, 9.639], [5.432, 7.752, 2.552], [1.653, 2.189, 3.89], [10.655, 10.554, 2.833], [6.654, 5.817, 0.877], [3.714, 10.412, 3.641], [0.629, 5.195, 8.215], [9.469, 2.111, 5.321], [9.591, 2.436, 8.126], [10.49, 9.931, 7.153], [10.146, 10.329, 10.232], [9.021, 5.24, 10.195], [2.941, 4.195, 2.025], [2.956, 3.203, 9.636], [1.826, 5.542, 4.605], [8.272, 8.897, 3.962], [3.404, 6.326, 10.302], [6.895, 9.373, 9.421], [5.103, 1.858, 1.726], [4.088, 7.766, 5.276], [1.904, 2.858, 6.608], [7.921, 2.177, 10.534], [0.656, 6.902, 0.013], [8.706, 8.396, 1.213], [2.112, 1.037, 0.873], [9.699, 5.538, 5.167], [2.259, 8.642, 1.774], [6.727, 3.21, 6.309], [8.462, 7.139, 7.751]], "In": [[8.043, 3.371, 2.777], [5.342, 1.104, 8.32]], "O": [[0.204, 2.223, 6.784], [5.093, 6.757, 1.051], [5.769, 1.639, 6.195], [7.22, 8.131, 2.612], [9.203, 0.434, 6.358], [6.86, 2.459, 9.042], [9.207, 1.257, 9.519], [9.033, 9.792, 2.543], [6.645, 4.947, 2.513], [0.283, 0.512, 1.114], [9.722, 8.556, 4.969], [6.454, 4.711, 7.419], [4.494, 3.346, 2.672], [8.26, 6.683, 0.641], [8.144, 6.4, 6.008], [5.265, 0.638, 3.209], [3.327, 5.424, 3.359], [2.36, 7.24, 5.216], [10.072, 3.93, 9.136], [9.389, 3.947, 4.305], [5.085, 7.082, 6.697], [7.198, 4.625, 10.222], [1.272, 9.463, 6.094], [8.486, 3.009, 6.714], [3.919, 8.797, 2.737], [7.813, 1.888, 4.249], [1.956, 3.717, 4.939], [5.338, 6.784, 4.201], [4.869, 5.537, 9.296], [3.971, 7.904, 9.271], [0.566, 10.108, 8.791], [9.682, 6.398, 8.843], [1.385, 3.237, 2.248], [1.421, 2.345, 10.301], [8.931, 8.866, 7.501], [3.466, 10.635, 8.046], [3.92, 9.648, 5.34], [7.053, 9.76, 5.091], [2.575, 9.894, 0.428], [2.581, 1.361, 5.672], [0.392, 5.462, 6.417], [3.068, 4.561, 0.26], [3.803, 1.766, 0.448], [5.959, 4.331, 4.97], [9.153, 3.139, 0.998], [2.268, 7.013, 1.033], [0.282, 6.451, 4.031], [6.871, 7.57, 8.753], [10.594, 5.3, 0.633], [0.005, 1.335, 4.012], [6.682, 10.249, 7.817], [2.501, 0.87, 2.833], [4.484, 2.965, 8.67], [5.4, 10.264, 10.076], [1.228, 9.146, 3.243], [1.69, 6.357, 9.233], [10.536, 8.457, 0.591], [2.107, 3.923, 8.063], [6.874, 2.056, 1.387], [8.32, 9.627, 10.516]]}}, "run_times": ["melt and quench on the learned potential PET-MAD-S 1.6 (with VASP's single points, to correct its pressure), 6 runs (100 atoms): 1,665 to 3,563 s each on 16 vCPUs (AMD EPYC, Intel Xeon).", "r²SCAN+rVV10 relaxation in VASP, 6 runs (100 atoms): 539 to 3,284 s each on 16 vCPUs (AMD EPYC, Intel Xeon).", "r²SCAN response to a field in VASP, 4 runs (100 atoms): 1,036 to 2,867 s each on 16 vCPUs (AMD EPYC, Intel Xeon).", "r²SCAN+rVV10 force constants in VASP, 4 runs (100 atoms): 1,039 to 1,679 s each on 16 vCPUs (Intel Xeon).", "r²SCAN+rVV10 elastic constants in VASP, 6 runs (100 atoms): 1,708 to 2,750 s each on 16 vCPUs (AMD EPYC, Intel Xeon).", "HSE06 levels in VASP, 4 runs (100 atoms): 248 to 501 s each on 16 vCPUs (AMD EPYC).", "r²SCAN optical spectrum in VASP, 4 runs (100 atoms): 1,037 to 1,735 s each on 16 vCPUs (AMD EPYC, Intel Xeon)."]}